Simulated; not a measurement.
{"formula": "Hf3NbAl8", "space_group": "R3m", "property": "surface energy and work function", "of": {"face": "(0 1 -1 2)", "terminations": ["6 Al, with 2 Hf at 1.60 Å beneath it as cut", "HfNb, with 2 Al at 0.53 Å beneath it as cut"]}, "method": {"name": "r²SCAN on a slab", "program": "dft", "known_error": "In our r²SCAN tests, work functions were 0.2 eV too low on average and up to 0.7 (37 faces of 16 crystals), and five elements' mean surface energies within 21% of measurement; compounds' are untested."}, "notes": ["The surface stress is rough: in our test on one face of a metal, it went from 0.8 to 1.9 N/m with the mesh and the thickness.", "The cut breaks 25.4 Hf–Al (3.04 to 3.07 Å), 12.7 Al–Al (2.60 to 2.62 Å), 12.7 Nb–Al (3.05 to 3.06 Å), 2.1 Hf–Hf (3.21 Å) and 2.1 Hf–Nb (3.19 Å) bonds per nm², for the two new faces together.", "The slab's two sides differ, so its energy and stress are their means, and any pair of numbers is in the order of the terminations.", "The slab is bare and stoichiometric. A learned potential (PET-OMat) chose its cut and starting positions, from which r²SCAN relaxed it, with its middle held. A reconstruction may have been missed, and no other thickness was tried.", "The values leave out spin–orbit coupling."], "structure": {"cell": {"a": 5.218, "c": 25.581}, "sites": [["Hf", "3a", 0, 0, 0], ["Hf", "3a", 0, 0, 0.126], ["Hf", "3a", 0, 0, 0.5024], ["Nb", "3a", 0, 0, 0.6255], ["Al", "3a", 0, 0, 0.3134], ["Al", "3a", 0, 0, 0.8137], ["Al", "9b", 0.1664, 0.8336, 0.8971], ["Al", "9b", 0.1665, 0.8335, 0.3964]], "relaxed_in": "r²SCAN", "starting_structure": "a calculated one from the Alexandria database", "slab": {"atoms": 36, "thickness_A": 12.8, "surface_cell": {"a": 5.22, "b": 9.04, "gamma": 90.0}}}, "values": {"mean_surface_energy_J_per_m2": 1.55, "work_function_eV": [4.1, 3.71], "mean_tensile_surface_stress_averaged_over_directions_N_per_m": 2.1, "outer_atoms_move_out_from_slab_middle_A": [{"Al": -0.02}, {"Nb": -0.31, "Hf": -0.16}]}, "ground_state": {"method": "r²SCAN", "program": "dft", "energy_above_hull_meV_per_atom": 32, "magnetic_order": "none"}, "notes_on_the_results": {"notes": ["Another cut of this face gives 1.57 J/m², as the mean of its two sides."]}, "run_times": {"this_property": ["The learned potential PET-OMat, first guess at the structure, which DFT may not use (12 atoms): 7 s on 4 vCPUs (AMD EPYC).", "The learned potential PET-OMat, screening and relaxations of candidate slabs, 3 runs (at most 112 atoms): from 52 s (1 face) to 3.2 min (12 faces) on 16 vCPUs, summing to 5.7 min.", "r²SCAN relaxation in a fixed cell, 6 runs (cell with vacuum): from 20 s (24 atoms, 49 k-points, 5 steps) to 3.3 min (72 atoms, 16 k-points, 5 steps) on 16 vCPUs (Intel Xeon), summing to 7.8 min.", "r²SCAN single point, 10 runs: from 21 s (24 atoms, 121 k-points, cell with vacuum) to 3.5 min (72 atoms, 36 k-points, cell with vacuum) on 16 vCPUs, summing to 13 min.", "Together these used 7.1 vCPU-hours.", "These runs were for 6 cuts of its faces together."]}}